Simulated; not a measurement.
{"film": "amorphous Ga–Zn oxide (Ga:Zn = 2:1)", "defect": "one H in an oxygen vacancy", "method": "Plane-wave PAW DFT in our DFT code, at the one k-point (¼, ¼, ¼) and at the film's own fixed lattice. r²SCAN found the structures, with the middle of a smooth cutoff at 330 eV in the searches and then at 540 eV. HSE06, DD-PBE0 and HISS are single points at those structures, at 510 eV. DD-PBE0 has 1/ε∞ = 0.313 of exact exchange, by the film's calculated ε∞, and HISS is a double range-separated hybrid. An even number of electrons was relaxed without spin, and then tested for a lower magnetic state in r²SCAN, but in the hybrids only at saddles with a narrow gap. \"HSE06, relaxed\" is no single point, but has each structure converged again in HSE06. At each charge DFT relaxed starting structures about the site, and for a full shell that stayed there a learned potential proposed more. The lowest form at the site was taken, which needn't be the lowest in the cell. Where hops were searched, it then settled, step by step, into any lower minimum that it reaches with its electrons kept, either over less than 0.2 eV or, if that minimum is no hop away, by a way no higher than its lowest hop. Values are for the settled form unless they say otherwise. Only forms with the H on metal were searched, and a hydroxyl beside trapped electrons may lie lower. Further electrons count as the defect's if a metal within 4.2 Å of the H has a good share of them, so their trap may be a new bond beside it. Some starts at −1 moved metals or an O by 1 to 3 Å to make room for one, and how fast such a form arises is unknown. The learned potential followed up only the first round of those starts, and only where that gave a new or lower form. A formation energy has the Fermi level at the conduction edge, counts O from ½O₂ and H from ½H₂ at rest, and has Kumagai and Oba's correction for a charge's images. A level (q/q′) is the Fermi level at which those charges tie. Levels are counted from the same method's conduction edge in the perfect cell, with its atoms at rest, so a negative one is in the gap and a positive one in the band. A hop moves an O or H by over 1.5 Å to another site, or changes what an H is bonded to. It keeps any trapped electrons at every minimum and saddle on its way, and in r²SCAN has a barrier back of at least 0.15 eV. Its barrier is r²SCAN's highest saddle over the start, with no zero-point energy or correction for images. Where it has several, those within 0.1 eV of that one were tested too, and some lower ones, as where its prefactor is large. Its rate adds the waiting time over any of them that lengthens the wait by a quarter or more in some method. An untested one may still be the slowest. A rate is along that one way, and counts no time in any minimum but the start. A hop's end may fall further. A single hop may be undone, so these aren't the activation energies of diffusion. Rates are from harmonic transition-state theory with quantum modes and no thermal expansion, times Skodje and Truhlar's tunnelling factor for a parabolic barrier. A prefactor is one saddle's rate divided by exp(−barrier/kT), so it includes the zero-point energy, which the barrier leaves out. Every method's rate has r²SCAN's prefactor, in which any other mode within 15 cm⁻¹ of zero counts as 15. A site that has no such form, as one that traps nothing, has no value. A hop is a site's lowest of its sort in r²SCAN, even where the defect would sooner ionise. A site has no value where none of that sort was converged, and may have none where its search suggests a lower one, so those that have one needn't be typical. Nor has it one in a method in which the hop is shallow, with a filled level at its start or a counted saddle over the conduction edge or within 0.3 eV of it. Two sites of a cell that give the same values, as where they lead to one form, count once. Each quantity is over the sites that have it in all the methods shown, and a method that lacks over a fifth of its sites isn't shown. Sites are grouped by the metals about the vacant site, the hydroxyl's O or the hydride, and for a level about the O that was taken out.", "film's_making": "The film is modelled by 8 cubic, periodic and stoichiometric cells of 168 atoms, with no surface and no hydrogen of their own. A learned potential cooled each from a melt, at 10 K/ps from 1,900 to 700 K, at no pressure. r²SCAN relaxed the cells to zero pressure, though a cube keeps a shear stress of about 1 GPa, and aged them: it put a vacancy (neutral, and +2) or a proton at each O, or a hydride beside each metal atom, relaxed, undid that and relaxed again, and kept any form that was over 0.04 eV lower with no O–O or metal–metal bond. A wider search can still find lower ones. A sputtered or ALD film isn't made so, and its structure may differ.", "known_errors": {"levels": "At 34 sites r²SCAN's search was repeated with twice the effort and another seed. Of their 60 forms, 49 kept their energy within 0.05 eV. Seven came out lower, by up to 0.4 eV (about 30% of r²SCAN's gap), and four higher, by up to 0.75. Forms in five compositions were relaxed again in cells eight times as large, in r²SCAN at the lower cutoff and with no new search. Some bare vacancies then gave their electrons to the band, and fell by 0.4 to 1.5 eV (30% of r²SCAN's gap or more), so the small cell can hold forms that a film wouldn't. They were all three neutral ones whose filled level lay within 0.3 eV of the conduction edge, three of 13 from there to 0.7, and seven of nine at +1 within 0.6, but none of 13 deeper forms. With electrons kept at the defect, 39 levels moved by 0.05 eV (root mean square; 4% of that gap), and 81 formation energies by 0.06, but 20 others, in which more than five atoms move over 0.5 Å, by 0.18 (15%). At the same structures, 16 r²SCAN levels differed in VASP by 0.04 eV, and 40 formation energies by 0.07 (root mean squares; 3 and 5% of the gap). From each method's conduction edge, 29 levels lay on average 0.57 eV higher in r²SCAN than in the RPA with G₀W₀'s edge, and 0.40 higher in HSE06 (19 and 14% of G₀W₀'s gap). DD-PBE0's and HISS's differed from the RPA's by 2 and 5% of it (root mean squares), though their gaps are 17% wider. Those tests were made before starts that rearrange the film were added at −1. With about twice the starts, that form's energy then stayed within 0.05 eV at 11 of 16 sites, fell at two, by up to 0.7 eV (about half of r²SCAN's gap), and rose at three, by up to 0.5. In cells eight times as large, 20 forms with two electrons trapped beside one H were relaxed again too. Five of the nine whose filled level lay over r²SCAN's conduction edge or within 0.3 eV of it gave them to the band, but none of 11 deeper ones. With their electrons kept, their levels moved by 0.05 eV (root mean square; 3% of r²SCAN's gap). ", "hops": "At 34 sites r²SCAN's search was repeated with twice the effort and another seed. Of their 50 lowest barriers, 37 stayed within 0.05 eV. The rest moved by a median of 24%, and three several-fold, mostly as the defect began in another form. At the full cutoff and with opposite finite differences, 12 hops' r²SCAN prefactors moved by 0.08 of a decade (root mean square; 20%), but the harmonic approximation itself wasn't tested. Converged again in cells eight times as large, in r²SCAN at the lower cutoff, 61 barriers moved by 0.10 eV (root mean square; 12% of their mean), and most where the defect rearranges the film widely. Nine more had saddles whose filled level lay over r²SCAN's conduction edge or within 0.3 eV of it, and at least four of those ionised. Even with their electrons kept at the defect, the nine fell by 25% on average (17% in HSE06 at those structures), and two by over 75%. At the same structures, 31 r²SCAN barriers differed in VASP by 0.05 eV (root mean square; 6%). Against the RPA at the same structures, 36 barriers of defects with H were on average 12% lower in r²SCAN, and 7 to 8% in HSE06 and DD-PBE0, while HISS's scattered by 12%. For 24 of bare vacancies, the root mean square difference was 5% in HSE06 and DD-PBE0, 10% in r²SCAN and 14% in HISS."}, "lab_check": {"levels": "We found no measured thermodynamic level or formation energy of this defect in an amorphous film, so those and their trends with composition are unchecked. In crystalline ZnO, r²SCAN makes H on an O site a shallow donor, as is observed. Five of hydrogen's harmonic wavenumbers in crystalline ZnO and In₂O₃ were 5.3% from measured ones in r²SCAN (root mean square, with the stretches' anharmonicity taken out), which just misses our bar of 5%. This defect's two were 8% low and 5% high. HSE06's gap of amorphous InGaZnO₄ is 21% under measured ones, and DD-PBE0's and HISS's are 8 to 9% over.", "hops": "We found no measured barrier or rate that is known to be this defect's, so these values are unchecked. Models of films' anneals and transistors' drift that were built on like calculations have missed their tests against measurements."}, "density_g/cm³": 5.08, "sites": "24 in 8 cells, each chosen at random, apart from its cell's others", "of_which_are_in_a_lower_form_of_their_cell,_to_which_the_defect_led,_and_needn't_be_typical": 1, "mean_gap_eV": {"r²SCAN": 1.87, "HSE06": 3.09, "DD-PBE0": 4.44, "HISS": 4.04, "HSE06, relaxed": 3.12}, "sites_that_trap_no_further_electrons_in_r²SCAN,_which_alone_searched_them": 0, "other_sites_by_their_stable_charge_at_the_conduction_edge,_before_any_hop": {"r²SCAN": {"+1": 24}, "DD-PBE0": {"−1": 22, "+1": 2}}, "the level (+1/−1) from the conduction edge, in eV": {"sites": 24, "mean": {"r²SCAN": 0.41, "HSE06": 0.16, "DD-PBE0": -0.36, "HISS": -0.13, "HSE06, relaxed": 0.14}, "standard_deviation": {"r²SCAN": 0.2, "HSE06": 0.21, "DD-PBE0": 0.22, "HISS": 0.25, "HSE06, relaxed": 0.21}, "least": {"r²SCAN": 0.07, "HSE06": -0.21, "DD-PBE0": -0.77, "HISS": -0.55, "HSE06, relaxed": -0.23}, "most": {"r²SCAN": 0.82, "HSE06": 0.57, "DD-PBE0": 0.04, "HISS": 0.4, "HSE06, relaxed": 0.53}, "HSE06's_mean_by_the_metals": {"Ga2Zn": "0.21 at 12 sites", "Ga2Zn2": "0.28 at 4 sites", "Ga3": "0.02 at 8 sites"}, "note": "At 1 of the film's sites the form at charge −1 lies over 1 eV above another trap that its search found, and such sites raise the mean."}, "the level (+1/−1) from the conduction edge once each charge has made the most downhill of its lowest few hops, if any, in eV": {"sites": 24, "mean": {"r²SCAN": 0.45, "HSE06": 0.21, "DD-PBE0": -0.32, "HISS": -0.1, "HSE06, relaxed": 0.18}, "standard_deviation": {"r²SCAN": 0.2, "HSE06": 0.21, "DD-PBE0": 0.22, "HISS": 0.23, "HSE06, relaxed": 0.21}, "least": {"r²SCAN": 0.07, "HSE06": -0.21, "DD-PBE0": -0.77, "HISS": -0.55, "HSE06, relaxed": -0.23}, "most": {"r²SCAN": 0.82, "HSE06": 0.57, "DD-PBE0": 0.04, "HISS": 0.4, "HSE06, relaxed": 0.53}, "HSE06's_mean_by_the_metals": {"Ga2Zn": "0.25 at 12 sites", "Ga2Zn2": "0.34 at 4 sites", "Ga3": "0.08 at 8 sites"}, "note": "At 1 of the film's sites the form at charge −1 lies over 1 eV above another trap that its search found, and such sites raise the mean."}, "the formation energy at charge +1, in eV": {"sites": 24, "mean": {"r²SCAN": 3.77, "HSE06": 3.91, "DD-PBE0": 4.52, "HISS": 4.53, "HSE06, relaxed": 3.93}, "standard_deviation": {"r²SCAN": 0.42, "HSE06": 0.45, "DD-PBE0": 0.47, "HISS": 0.51, "HSE06, relaxed": 0.45}, "least": {"r²SCAN": 3.24, "HSE06": 3.3, "DD-PBE0": 3.87, "HISS": 3.77, "HSE06, relaxed": 3.32}, "most": {"r²SCAN": 4.64, "HSE06": 4.82, "DD-PBE0": 5.46, "HISS": 5.51, "HSE06, relaxed": 4.83}, "HSE06's_mean_by_the_metals": {"Ga2Zn": "3.75 at 13 sites", "Ga2Zn2": "3.75 at 4 sites", "Ga3": "4.30 at 7 sites"}}, "the formation energy at charge −1, in eV": {"sites": 24, "mean": {"r²SCAN": 4.59, "HSE06": 4.23, "DD-PBE0": 3.79, "HISS": 4.26, "HSE06, relaxed": 4.21}, "standard_deviation": {"r²SCAN": 0.34, "HSE06": 0.36, "DD-PBE0": 0.37, "HISS": 0.4, "HSE06, relaxed": 0.36}, "least": {"r²SCAN": 3.71, "HSE06": 3.33, "DD-PBE0": 2.84, "HISS": 3.3, "HSE06, relaxed": 3.34}, "most": {"r²SCAN": 5.12, "HSE06": 4.83, "DD-PBE0": 4.41, "HISS": 4.93, "HSE06, relaxed": 4.8}, "HSE06's_mean_by_the_metals": {"Ga2Zn": "4.11 at 12 sites", "Ga2Zn2": "4.31 at 4 sites", "Ga3": "4.37 at 8 sites"}, "note": "At 1 of the film's sites the form at charge −1 lies over 1 eV above another trap that its search found, and such sites raise the mean."}, "the trapped electrons' Kohn–Sham level, where it's the highest filled one, at charge −1, from the conduction edge, in eV": {"sites": 24, "mean": {"r²SCAN": -1.06, "HSE06": -1.83, "DD-PBE0": -3.02, "HISS": -2.47, "HSE06, relaxed": -1.83}, "standard_deviation": {"r²SCAN": 0.29, "HSE06": 0.33, "DD-PBE0": 0.35, "HISS": 0.38, "HSE06, relaxed": 0.32}, "least": {"r²SCAN": -1.66, "HSE06": -2.53, "DD-PBE0": -3.77, "HISS": -3.28, "HSE06, relaxed": -2.49}, "most": {"r²SCAN": -0.36, "HSE06": -1.09, "DD-PBE0": -2.25, "HISS": -1.67, "HSE06, relaxed": -1.09}, "HSE06's_mean_by_the_metals": {"Ga2Zn": "-1.82 at 12 sites", "Ga2Zn2": "-1.79 at 4 sites", "Ga3": "-1.87 at 8 sites"}, "note": "It leaves out any site whose level is buried in the valence band in one of these methods, and so may be too shallow."}, "the energy of filling the same site's vacancy from H₂, from charge 0 to +1, for each H and with electrons at the conduction edge, in eV": {"sites": 21, "mean": {"r²SCAN": -0.16, "HSE06": 0.14, "DD-PBE0": 0.62, "HISS": 0.36, "HSE06, relaxed": 0.17}, "standard_deviation": {"r²SCAN": 0.36, "HSE06": 0.36, "DD-PBE0": 0.38, "HISS": 0.41, "HSE06, relaxed": 0.36}, "least": {"r²SCAN": -0.84, "HSE06": -0.57, "DD-PBE0": -0.16, "HISS": -0.48, "HSE06, relaxed": -0.54}, "most": {"r²SCAN": 0.46, "HSE06": 0.78, "DD-PBE0": 1.33, "HISS": 1.17, "HSE06, relaxed": 0.8}, "HSE06's_mean_by_the_metals": {"Ga2Zn": "0.09 at 11 sites", "Ga3": "0.29 at 8 sites"}}, "the energy of filling the same site's vacancy from H₂, from charge +2 to +1, for each H and with electrons at the conduction edge, in eV": {"sites": 20, "mean": {"r²SCAN": -0.71, "HSE06": -0.92, "DD-PBE0": -1.5, "HISS": -1.37, "HSE06, relaxed": -0.94}, "standard_deviation": {"r²SCAN": 0.49, "HSE06": 0.5, "DD-PBE0": 0.5, "HISS": 0.52, "HSE06, relaxed": 0.5}, "least": {"r²SCAN": -1.37, "HSE06": -1.62, "DD-PBE0": -2.22, "HISS": -2.09, "HSE06, relaxed": -1.63}, "most": {"r²SCAN": 0.33, "HSE06": 0.19, "DD-PBE0": -0.36, "HISS": -0.11, "HSE06, relaxed": 0.17}, "HSE06's_mean_by_the_metals": {"Ga2Zn": "-0.93 at 10 sites", "Ga3": "-0.91 at 8 sites"}}, "the barrier of the lowest hop found at charge +1 (from H on metal to a hydroxyl), in eV": {"sites": 24, "mean": {"r²SCAN": 1.31, "HSE06": 1.37, "DD-PBE0": 1.46, "HISS": 1.61, "HSE06, relaxed": 1.37}, "standard_deviation": {"r²SCAN": 0.31, "HSE06": 0.32, "DD-PBE0": 0.34, "HISS": 0.37, "HSE06, relaxed": 0.32}, "least": {"r²SCAN": 0.81, "HSE06": 0.85, "DD-PBE0": 0.93, "HISS": 0.96, "HSE06, relaxed": 0.85}, "most": {"r²SCAN": 1.88, "HSE06": 1.9, "DD-PBE0": 2.04, "HISS": 2.29, "HSE06, relaxed": 1.9}, "HSE06's_mean_by_the_metals": {"Ga2Zn": "1.34 at 13 sites", "Ga2Zn2": "1.27 at 4 sites", "Ga3": "1.47 at 7 sites"}}, "log10 of the rate per second of the lowest hop found at charge +1 (from H on metal to a hydroxyl), at 100 °C": {"sites": 24, "mean": {"r²SCAN": -3.2, "HSE06": -3.9, "DD-PBE0": -5.2, "HISS": -7.1, "HSE06, relaxed": -3.9}, "standard_deviation": {"r²SCAN": 4.1, "HSE06": 4.2, "DD-PBE0": 4.4, "HISS": 4.7, "HSE06, relaxed": 4.2}}, "log10 of the rate per second of the lowest hop found at charge +1 (from H on metal to a hydroxyl), at 250 °C": {"sites": 24, "mean": {"r²SCAN": 1.4, "HSE06": 0.9, "DD-PBE0": 0.0, "HISS": -1.4, "HSE06, relaxed": 0.9}, "standard_deviation": {"r²SCAN": 2.9, "HSE06": 3.0, "DD-PBE0": 3.1, "HISS": 3.3, "HSE06, relaxed": 3.0}}, "log10 of the rate per second of the lowest hop found at charge +1 (from H on metal to a hydroxyl), at 400 °C": {"sites": 24, "mean": {"r²SCAN": 4.1, "HSE06": 3.7, "DD-PBE0": 3.0, "HISS": 1.9, "HSE06, relaxed": 3.7}, "standard_deviation": {"r²SCAN": 2.2, "HSE06": 2.3, "DD-PBE0": 2.4, "HISS": 2.6, "HSE06, relaxed": 2.3}}, "the barrier of the lowest hop found at charge +1 (H moves among the metals), in eV": {"sites": 22, "mean": {"r²SCAN": 1.84, "HSE06": 1.89, "DD-PBE0": 1.94, "HISS": 2.06, "HSE06, relaxed": 1.89}, "standard_deviation": {"r²SCAN": 0.64, "HSE06": 0.65, "DD-PBE0": 0.66, "HISS": 0.7, "HSE06, relaxed": 0.65}, "least": {"r²SCAN": 0.64, "HSE06": 0.66, "DD-PBE0": 0.67, "HISS": 0.7, "HSE06, relaxed": 0.66}, "most": {"r²SCAN": 2.98, "HSE06": 3.07, "DD-PBE0": 3.15, "HISS": 3.35, "HSE06, relaxed": 3.07}, "HSE06's_mean_by_the_metals": {"Ga2Zn": "1.73 at 11 sites", "Ga2Zn2": "2.25 at 4 sites", "Ga3": "1.95 at 7 sites"}}, "log10 of the rate per second of the lowest hop found at charge +1 (H moves among the metals), at 100 °C": {"sites": 22, "mean": {"r²SCAN": -11.3, "HSE06": -12.1, "DD-PBE0": -12.7, "HISS": -14.4, "HSE06, relaxed": -12.1}, "standard_deviation": {"r²SCAN": 8.3, "HSE06": 8.4, "DD-PBE0": 8.5, "HISS": 9.0, "HSE06, relaxed": 8.4}}, "log10 of the rate per second of the lowest hop found at charge +1 (H moves among the metals), at 250 °C": {"sites": 22, "mean": {"r²SCAN": -4.3, "HSE06": -4.8, "DD-PBE0": -5.3, "HISS": -6.5, "HSE06, relaxed": -4.8}, "standard_deviation": {"r²SCAN": 5.8, "HSE06": 5.9, "DD-PBE0": 6.0, "HISS": 6.3, "HSE06, relaxed": 5.9}}, "log10 of the rate per second of the lowest hop found at charge +1 (H moves among the metals), at 400 °C": {"sites": 22, "mean": {"r²SCAN": -0.4, "HSE06": -0.8, "DD-PBE0": -1.1, "HISS": -2.1, "HSE06, relaxed": -0.8}, "standard_deviation": {"r²SCAN": 4.5, "HSE06": 4.5, "DD-PBE0": 4.6, "HISS": 4.8, "HSE06, relaxed": 4.5}}}